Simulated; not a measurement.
{"formula": "SrCdGa4O8", "space_group": "Imm2", "property": "band gap", "method": {"name": "HSE06, without phonons or spin–orbit coupling, but for the values that name the coupling", "program": "dft", "known_error": "In our tests on 31 oxides and halides of Zn, Cd, Ga, In, Ge, Sn or Sb, HSE06's gap was nearly always narrower than the measured one, by 0.55 eV on average."}, "notes": ["HSE06's band edges were sought on its k-mesh, at points where the ground state's bands lie at or near their edges, and where its own levels pointed to a narrower gap. So a place that symmetry doesn't fix is usually taken from those bands, and is only rough.", "Coordinates of k are in the reciprocal axes of the conventional cell."], "values": {"band_gap_eV": 3.95, "gap_type": "indirect", "valence_top_at": "near k = (0, 0.47, 0)", "conduction_bottom_at": "Γ", "least_direct_gap_eV": 4.04, "least_direct_gap_at": "Γ", "band_gap_with_spin_orbit_eV": 3.95}, "structure": {"cell": {"a": 8.002, "b": 9.074, "c": 5.111}, "sites": [["Sr", "2a", 0, 0, 0], ["Cd", "2b", 0, 0.5, 0.4366], ["Ga", "8e", 0.2131, 0.3343, 0.9628], ["O", "4c", 0.18, 0, 0.5808], ["O", "4d", 0, 0.3269, 0.0965], ["O", "8e", 0.2093, 0.3407, 0.6018]], "relaxed_in": "r²SCAN", "starting_structure": "a calculated one, made by putting other elements into a structure from the Materials Project or the Crystallography Open Database and relaxing it with the learned potential PET-OMat"}, "ground_state": {"method": "r²SCAN", "program": "dft", "energy_above_hull_meV_per_atom": 36, "band_gap_eV": 2.89, "magnetic_order": "none"}, "notes_on_the_results": {"notes": ["Spin–orbit coupling doesn't change the gap in r²SCAN on this structure, and so is taken not to change HSE06's."]}, "run_times": {"this_property": ["HSE06 single point with band energies (14 atoms, 45 k-points, bands at 8 k-points): 27 s on 16 vCPUs (AMD EPYC).", "r²SCAN+SOC single point with band energies (14 atoms, 45 k-points, with a search for the band edges over many further k-points): 37 s on 16 vCPUs (Intel Xeon).", "Together these used 17 vCPU-minutes.", "Of these, the runs added for a study of the band edges with spin–orbit coupling (methods run: r²SCAN+SOC) used 9.9 vCPU-minutes.", "A calculation may also rest on runs that weren't added for it."]}}